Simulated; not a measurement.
{"formula": "YSc2SiC", "space_group": "P4/mmm", "property": "Bader charges", "method": {"name": "r²SCAN, with Bader's analysis of the density", "program": "our DFT code", "known_error": "In our tests on over 100 crystals, our DFT code's and VASP's mean charges of an element differed by 0.01 e in the median, and by about 0.3 e at most, in perchlorates, where our DFT code's match a calculation with all the electrons."}, "notes": ["A Bader charge is not an oxidation state: in a salt it's usually smaller, and in an alloy it also counts how the atoms share the space.", "Our own script averages the atoms' charges, and gives any maximum of the density on a bond between two like atoms of a non-metal or metalloid to those atoms.", "Electrons between the atoms, as in an electride, count as an atom's unless the density has a maximum there."], "values": {"mean_charges_e": {"Y": 1.62, "Sc": 1.53, "Si": -2.3, "C": -2.37}, "mean_basin_volumes_Å3": {"Y": 15.4, "Sc": 12.1, "Si": 37.6, "C": 17.5}}, "structure": {"cell": {"a": 4.455, "c": 4.766}, "sites": [["Y", "1a", 0, 0, 0], ["Sc", "2e", 0, 0.5, 0.5], ["Si", "1c", 0.5, 0.5, 0], ["C", "1b", 0, 0, 0.5]], "relaxed_in": "r²SCAN", "starting_structure": "a calculated one from the Alexandria database"}, "ground_state": {"method": "r²SCAN", "program": "our DFT code", "energy_above_hull_meV_per_atom": 102, "magnetic_order": "none"}, "run_times": {"this_property": ["Our DFT code, r²SCAN single point with Bader charges (5 atoms, 896 k-points): 14 s on 4 vCPUs (Intel Xeon)."]}}